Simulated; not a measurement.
{"formula": "Au2Sb", "space_group": "Cmcm", "property": "electric field gradients and quadrupole couplings", "method": {"name": "r²SCAN", "program": "dft", "known_error": "These runs use's own PAW data, which differ from the ground state's."}, "notes": ["The gradients are for atoms at rest. Vzz is the tensor's principal value of largest size. A coupling is the size of eQVzz/h, for the isotope's tabulated quadrupole moment Q (Stone, IAEA, INDC(NDS)-0833, 2021). A site's number counts its element's sites in the structure's order.", "Spin–orbit coupling is left out, which can move the gradients at and beside Au and Sb. In our tests it moved some heavy elements' by next to nothing, and Bi's in Bi₂Se₃ by over half."], "caution": "Some of these results are doubtful; see the notes after them.", "structure": {"cell": {"a": 3.727, "b": 11.815, "c": 5.676}, "sites": [["Au", "4a", 0, 0, 0], ["Au", "4c", 0, 0.3488, 0.25], ["Sb", "4c", 0, 0.6676, 0.25]], "relaxed_in": "r²SCAN", "starting_structure": "a calculated one from the Alexandria database"}, "values": {"sites": {"Au1": {"Vzz_1e21_V_per_m2": -16.5, "asymmetry": 0.1, "Vzz_axis": "towards a neighbouring Au", "isotope": "197Au", "quadrupole_coupling_size_MHz": 218, "highest_NQR_line_MHz": 109}, "Au2": {"Vzz_1e21_V_per_m2": 4.98, "asymmetry": 0.66, "Vzz_axis": "along a", "isotope": "197Au", "quadrupole_coupling_size_MHz": 65.9, "highest_NQR_line_MHz": 35.2}, "Sb": {"Vzz_1e21_V_per_m2": -10.6, "asymmetry": 0.02, "isotope": "121Sb", "quadrupole_coupling_size_MHz": 139, "highest_NQR_line_MHz": 41.6}}}, "ground_state": {"method": "r²SCAN", "program": "dft", "energy_above_hull_meV_per_atom": 71, "magnetic_order": "none"}, "notes_on_the_results": {"notes": ["By Löwdin's projections in the DFT code, Au1's d orbitals hold 9.73 electrons, and dxy + dx²−y² − (dxz + dyz)/2 − dz² is +0.01, with z along the axis of Vzz; Au2's d orbitals hold 9.67 electrons, and dxy + dx²−y² − (dxz + dyz)/2 − dz² is −0.02, with z along the axis of Vzz. These counts move charge from anions to cations, so they compare only between sites with like neighbours, and to about 0.03 electron. A positive imbalance makes Vzz more positive, but uneven p orbitals, which aren't counted, often outweigh it.", "The gradient at Au1 and Au2 is less sure than the known error says. Those of linear gold(I) were 11 to 38% too small, and those of square-planar gold(III) up to 1.9 mm/s off, most of all where the measured one is near zero.", "At Sb, a coarser mesh of k-points may change the gradient by up to a quarter, or by 0.04 × 10²¹ V/m² where it is small.", "The remaining notes are on the crystal's structure and ground state.", "Another structure of this formula, one from Alexandria in space group Pnma, lies 31 meV per atom below the crystal."]}, "run_times": {"this_property": ["r²SCAN single point with electric field gradients (6 atoms, 3,300 k-points): 2.1 min on 4 vCPUs (Intel Xeon).", "r²SCAN single point with electric field gradients on a coarser k-mesh as a check (6 atoms, 1,536 k-points): 72 s on 4 vCPUs (Intel Xeon).", "r²SCAN single point (6 atoms, 756 k-points): 26 s on 4 vCPUs (AMD EPYC).", "Together these used 15 vCPU-minutes."]}}